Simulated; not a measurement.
{"formula": "Ba5Pt2O9", "space_group": "P321", "property": "point defect", "of": {"defect": "Fe on Pt's site", "site_is_one_of": [["Pt", "2c", 0, 0, 0.3458], ["Pt", "2d", "1/3", "2/3", 0.5912], ["Pt", "2d", "1/3", "2/3", 0.9001]]}, "method": {"name": "r²SCAN supercell at one k-point, searched from several starting structures in PBEsol, corrected for its size, and set against HSE06's band edges", "program": "VASP 6.6.1, with our DFT code for the band edges and the permittivity, and pydefect 0.10.1 for the correction", "known_error": "Twenty-nine levels of Ti to Cu, nearly all in tetrahedral semiconductors, were 0.2 eV from measured ones on average, but both in gaps of over 3.5 eV were 0.8 too high; formation energies were 0.5 eV off for Schottky and Frenkel pairs, nearly all in halides, and a like calculation of neutral oxygen vacancies was 0.8 eV off."}, "notes": ["Charges from +2 to −4 were calculated, in a supercell of 96 atoms whose images lie 10.2 Å apart. There, at one mean-value k-point, away from Γ, VASP relaxed 41 defect structures with PBEsol, and then, with r²SCAN, the best at each charge that the defect held. A relaxation stops, often at its first step in the second functional, once it is predicted to gain under 4 meV more in the first or 8 meV in the second, and that gain is counted. One that runs out of steps may have up to 50 meV left. The size correction (after Kumagai and Oba) uses a static permittivity of 16.1 to 19.2 by axis.", "The band edges are HSE06's, by our DFT code, 3.7 eV apart. Aligned by the mean electrostatic potential, HSE06's valence-band top lies 0.85 eV below r²SCAN's, and its conduction-band bottom 0.47 eV above r²SCAN's, whose gap is 2.35 eV with the supercell's settings. These values leave out spin–orbit coupling, which narrows the ground state's gap by 0.12 eV. Unless it is said below, a deep level stays put while those edges move, so its depth changes by that edge's shift.", "Only the nearest neighbours are listed, so longer bonds may be left out.", "The remaining notes are on the crystal's structure and ground state.", "In our tests on compounds of Rh, Ir, Pd, Pt or Au with oxygen or a halogen, the gap in r²SCAN was typically 30 to 50% narrower than HSE06's, which may itself be too wide.", "With spin–orbit coupling a gap in r²SCAN is usually too narrow, so it needn't be nearer the real one than the gap without."], "caution": "Some of these results are doubtful; see the notes after them.", "structure": {"cell": {"a": 10.188, "c": 8.926}, "sites": [["Ba", "1a", 0, 0, 0], ["Ba", "2d", "1/3", "2/3", 0.2466], ["Ba", "3e", 0.6339, 0, 0], ["Ba", "3f", 0.6697, 0, 0.5], ["Ba", "6g", 0.0313, 0.3347, 0.7361], ["Pt", "2c", 0, 0, 0.3458], ["Pt", "2d", "1/3", "2/3", 0.5912], ["Pt", "2d", "1/3", "2/3", 0.9001], ["O", "3f", 0.1484, 0, 0.5], ["O", "6g", 0.0069, 0.8329, 0.2215], ["O", "6g", 0.1718, 0.6497, 0.7458], ["O", "6g", 0.1754, 0.4897, 0.0251], ["O", "6g", 0.1764, 0.4938, 0.4664]], "relaxed_in": "r²SCAN", "starting_structure": "a calculated one from the Materials Project"}, "values": {"stable_charges": null, "transition_levels": null, "formation_energy_with_fermi_level_at_valence_band_top_eV": null, "formation_energy_with_fermi_level_in_mid_gap_eV": null}, "ground_state": {"method": "r²SCAN", "program": "our DFT code", "energy_above_hull_meV_per_atom": 0, "magnetic_order": "none"}, "notes_on_the_results": {"notes": ["The defect's levels aren't settled, since at a charge of +2 a run didn't finish or didn't settle.", "The study goes on without counting those runs of the defect, so none of the numbers below is settled. That leaves no calculated state at a charge of +2, though one there may be stable. It may lie far lower, so any formation energy below may be far too high, and any charge beyond those that were calculated is a guess. As the Fermi level rises through the gap, the defect's charge goes from +1 to 0, then −1, then −3, then −4. (+1/0) lies 1.20 eV above the valence-band top and 2.47 eV below the conduction-band bottom. (0/−1) lies 1.42 eV above the valence-band top and 2.25 eV below the conduction-band bottom. (−1/−3) lies 2.53 eV above the valence-band top and 1.14 eV below the conduction-band bottom. It takes more than one electron at once, but there the charge −2 lies 0.10 eV higher, so near that a negative U isn't shown. (−3/−4) lies 3.11 eV above the valence-band top and 0.56 eV below the conduction-band bottom.", "At a charge of −3, with five unpaired electrons and 83% of the atoms' spin on one Fe, it has 6 O at 2.02 to 2.17 Å, where Pt had 6 O at 2.05 Å, and one O atom has moved 1.2 Å towards the defect's site. At a charge of −1, with five unpaired electrons and 83% of the atoms' spin on one Fe, it has 6 O at 2.01 to 2.14 Å, where Pt had 6 O at 2.05 Å. At a charge of 0, with four unpaired electrons and 86% of the atoms' spin on one Fe, it has 6 O at 1.86 to 2.20 Å, where Pt had 6 O at 2.05 Å. At a charge of −4, with two unpaired electrons and 74% of the atoms' spin on one Fe and one Pt, it has 6 O at 1.95 to 2.05 Å, where Pt had 6 O at 2.05 Å, and one O atom has moved 1.2 Å towards the defect's site. At a charge of +1, with three unpaired electrons and 86% of the atoms' spin on one Fe, it has 6 O at 1.84 to 1.96 Å, where Pt had 6 O at 2.05 Å.", "Formation energy, not settled: 0.24 eV with the Fermi level in mid-gap (−0.55 eV at the valence-band top and −4.45 eV at the conduction-band bottom), under the conditions of growth that favour the defect most, with chemical potentials, counted from the elements at 0 K, of −3.50 eV for Fe and −0.97 eV for Pt, in equilibrium with solid Ba₄PtO₆ from the Materials Project and solid Ba₄Fe₂PtO₁₀ (structure by analogy). Where the energy is below zero, the defect would form until it had moved the Fermi level.", "At a charge of 0 the defect can capture an electron from the conduction-band bottom, which frees 2.25 eV. Its luminescence isn't settled, since its levels aren't, so these numbers are only for information. The atoms then move, by 2.7 amu^½ Å in mass-weighted distance, and give 0.99 eV to phonons, so the emission peaks at 1.26 eV. Of that relaxation, 0.21 eV is the correction for the cell's size, mostly for the ions' polarisation beyond it. The motion and its forces are only those within the cell. By the forces that set off that motion, the phonons' mean energy is 61 meV, and so the Huang–Rhys factor is 16. That makes the band 0.58 eV wide at half its height in the cold, and 0.64 eV at 300 K. The two states' parabolas cross 0.40 eV up, which is the classical barrier to capture without light. Any error in HSE06's gap passes into these energies.", "At a charge of −4 at least one starting structure didn't settle, or rearranged the whole cell, and is left out. It didn't settle on every site, so a lower one may have been missed. Where Fe has a partly filled d or f shell, its levels are less sure, since r²SCAN misplaces such a shell. The spin isn't settled, since with two unpaired electrons the charge of 0 lies only about 0.05 eV higher than with four; and with four unpaired electrons the charge of −4 lies only about 0.03 eV higher than with two.", "The remaining notes are on the crystal's structure and ground state.", "The ground state's band edges weren't searched for again with spin–orbit coupling, so its gap with that may be too wide."]}, "run_times": {"this_property": ["Our DFT code, r²SCAN single point (48 atoms, 18 k-points): 55 s on 4 vCPUs (AMD EPYC).", "Our DFT code, HSE06 single point with band energies (48 atoms, 18 k-points, bands at 1 k-point): 6.2 min on 32 vCPUs (AMD EPYC).", "Our DFT code, r²SCAN single point with band energies (48 atoms, 36 k-points, bands at 4 k-points): 20 s on 16 vCPUs (AMD EPYC).", "Our DFT code, r²SCAN DFPT Γ-point phonons, permittivity and Born charges with their ground state (48 atoms, 3×3×3 k-mesh, further k-points of its own for the field's response): 7.3 min on 16 vCPUs (AMD EPYC).", "pydefect, finite-size charge corrections, 43 runs: 2 to 4 s each on 4 vCPUs, summing to 2.0 min.", "Its runs, timed or not, include those on the perfect crystal, and any on an element, but not those behind its hull of competing phases."]}}